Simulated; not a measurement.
{"formula": "Ga2O3", "space_group": "C2/m", "property": "a dopant's or impurity's charge states, levels and formation energy", "of": {"defect": "Hf on Ga's site", "site": ["Ga", "4i", 0.3413, 0, 0.1856]}, "series": ["Guests on Ga's site in Ga2O3 (C2/m)", "Hf on Ga's site in different crystals"], "results": {"r²SCAN": {"method": {"name": "r²SCAN supercell at one k-point, searched from several starting structures in PBEsol, corrected for its size, and set against HSE06's band edges, with the energies of the states that are stable or nearly so from a larger supercell of 160 atoms", "program": "VASP 6.6.1 for the supercells and the alignment of the band edges, and our DFT code for the host's permittivities, gap in HSE06 and competing phases, with our own scripts for the search, the relaxations and the size correction", "known_error": "As it's run here, against 33 measured levels of 4d and 5d metals on a site (21 in Si or Ge), this method was 0.18 eV off on average, or 14% of the gap (35% at worst), and mostly too high, where guessing mid-gap is 26% off. Any that it didn't find in the gap (5) count as at its edge. That passed our mark. As it's run here, 16 levels of single donors were 0.12 eV from measured ones on average, or 39% of their mean depth. It gave no value for 4 more, which may be the harder ones. The tests of the method as it's run here weren't blind: the calculation, and our rules for which values count, were refined after results on those cases had been seen, though nothing was fitted to them. With earlier builds and no larger supercell, a blind test missed our pass mark on 20 donors, whose depths were 0.15 eV from measured ones on average (75% of the mean depth). Formation energies were checked only for 8 interstitial 3d metals in Si, and were 0.43 eV (16%) from measured ones on average, and mostly too low.", "formation_energies": "They are VASP's, all raised by 0.25 eV, which is our DFT code's difference from it on single points at a charge of +1, each with its own elements. That is because VASP's PAW files here are lighter."}, "values": {"host_band_gap_in_HSE06_eV": 4.2, "stable_charges": [1, 0], "further_charges_may_be_stable": true, "transition_levels": [{"charges": "+1/0", "rests_on": "a hydrogen-like model with r²SCAN's band mass", "above_valence_band_eV": 4.17, "below_conduction_band_eV": 0.03, "kind": "shallow donor"}], "formation_energy_with_fermi_level_at_valence_band_top_eV": {"+1": -2.7, "0": 1.47}, "formation_energy_with_fermi_level_in_mid_gap_eV": -0.6, "growth_for_these_energies": {"favours_the_defect": "most", "chemical_potentials_from_elements_at_0_K_eV": {"Hf": -4.68, "Ga": -0.17}, "in_equilibrium_with": ["solid GaO from our own calculations", "solid HfO₂ from the Materials Project"]}}, "bader_charges": {"method": "Bader's partition of r²SCAN's density in our DFT code, on VASP's structures and spins, in units of e. They are usually much smaller than formal charges.", "by_the_cell's_charge": {"+1": {"guest": 2.74, "atom_that_it_replaces": 2.03, "nearest_neighbours": [{"element": "O", "count": 6, "mean_charge": -1.35, "in_the_perfect_crystal": -1.33}]}}}, "second_code": {"method": "Our DFT code repeated the stable states in r²SCAN as single points on VASP's structures and spins, with its own PAW files and its own energies of the elements. It then searched each for a lower electronic state, with the spin free and the atoms held. The structures, the band edges, any change in a larger supercell and any hydrogen-like estimate are taken from the first calculation, so those aren't checked.", "formation_energy_from_the_elements_in_mid_gap": {"VASP_eV": -5.36, "dft_eV": -5.11, "difference_as_percent": 4.7}, "search_by_charge": {"+1": "It found no state more than 0.05 eV lower."}}}, "HSE06": {"method": {"name": "HSE06 supercell at one k-point, with the atoms relaxed from where r²SCAN left them after a search in PBEsol, and corrected for its size, with r²SCAN's changes of energy in a larger supercell of 160 atoms", "program": "Our DFT code, after the semilocal runs in VASP 6.6.1, with our own scripts for the search, the relaxations and the size correction", "known_error": "As it's run here, against 33 measured levels of 4d and 5d metals on a site (21 in Si or Ge), this method was 0.12 eV off on average, or 10% of the gap (32% at worst), and mostly too high, where guessing mid-gap is 26% off. Any that it didn't find in the gap (6) count as at its edge. That passed our mark. As it's run here, 19 levels of single donors were 0.10 eV from measured ones on average, or 32% of their mean depth. It gave no value for 1 more, which may be the harder ones. The tests of the method as it's run here weren't blind: the calculation, and our rules for which values count, were refined after results on those cases had been seen, though nothing was fitted to them. With an earlier build of VASP, no larger supercell and the atoms held, a blind test missed our pass mark on 20 donors, whose depths were 0.13 eV from measured ones on average (59% of the mean depth)."}, "values": {"host_band_gap_eV": 4.21, "stable_charges": [1, 0], "further_charges_may_be_stable": true, "transition_levels": [{"charges": "+1/0", "rests_on": "a hydrogen-like model with r²SCAN's band mass", "above_valence_band_eV": 4.17, "below_conduction_band_eV": 0.03, "kind": "shallow donor"}]}}, "DD-RSH-CAM": {"method": {"name": "DD-RSH-CAM supercell at one k-point, with the atoms relaxed from where r²SCAN left them after a search in PBEsol, and corrected for its size, with r²SCAN's changes of energy in a larger supercell of 160 atoms", "program": "Our DFT code, after the semilocal runs in VASP 6.6.1, with our own scripts for the search, the relaxations and the size correction", "known_error": "As it's run here, against 31 measured levels of 4d and 5d metals on a site (21 in Si or Ge), this method was 0.17 eV off on average, or 13% of the gap (32% at worst), and mostly too high, where guessing mid-gap is 25% off. Any that it didn't find in the gap (6) count as at its edge. That passed our mark. It gave no value for 2 more. As it's run here, 20 levels of single donors were 0.15 eV from measured ones on average, or 50% of their mean depth, and mostly too deep. The tests of the method as it's run here weren't blind: the calculation, and our rules for which values count, were refined after results on those cases had been seen, though nothing was fitted to them. With an earlier build of VASP, no larger supercell and the atoms held, a blind test missed our pass mark on 17 donors, whose depths were 0.19 eV from measured ones on average (79% of the mean depth)."}, "values": {"host_band_gap_eV": 5.72, "stable_charges": [1, 0], "further_charges_may_be_stable": true, "transition_levels": [{"charges": "+1/0", "rests_on": "a hydrogen-like model with r²SCAN's band mass", "above_valence_band_eV": 5.69, "below_conduction_band_eV": 0.03, "kind": "shallow donor"}]}}}, "agreement": "The functionals r²SCAN, HSE06 and DD-RSH-CAM agree that this defect can turn positive (a donor level), and that it is stable at a charge of +1 and 0. A level counts here however deep it is, and needn't dope the crystal. Further charges may be stable in each. The one level that can be compared is (+1/0): r²SCAN, HSE06 and DD-RSH-CAM make it shallow by the same hydrogen-like model, and differ by under 1% of the gap. These results aren't independent: the hybrids start from r²SCAN's structures and spins, or from each other's, and try no other charge, and r²SCAN takes HSE06's band edges.", "formation_energy_from_the_elements_in_mid_gap": {"about": "The guest comes from its element at 0 K, and any atom that it replaces returns to its own, so no compound limits their chemical potentials. The Fermi level is in the middle of HSE06's gap, and each method has its own lowest charge there. The elements have r²SCAN's structures and magnetic orders in each method, but for weak moments and moves worth under 0.05 eV, and any change that r²SCAN found in a larger supercell is added in each. Unless it's noted otherwise, the r²SCAN and rev-vdW-DF2 values are VASP's, shifted by our DFT code's difference from it on single points in r²SCAN. The HSE06 value comes from the same code and supercells as its levels, with no dispersion forces. The rev-vdW-DF2 value comes from single points in VASP on r²SCAN's structures and spins, at each charge within 0.5 eV of the lowest in r²SCAN. HSE06's and rev-vdW-DF2's formation energies haven't been checked against measurements. HSE06's value rests on elemental Hf, and a hybrid is poorly suited to a metal with partly filled d bands. The shift of VASP's values is 0.25 eV upwards.", "r²SCAN": {"program": "VASP, shifted towards our DFT code", "charge": 1, "energy_eV": -5.11}, "HSE06": {"program": "our DFT code", "charge": 1, "energy_eV": -5.08, "by_charge_with_fermi_level_at_valence_band_top_eV": {"+1": -7.18}}, "rev-vdW-DF2": {"program": "VASP, shifted towards our DFT code", "charge": 1, "energy_eV": -4.78}, "agreement": {"on_the_sign": "they agree", "spread_eV": 0.33, "spread_as_percent_of_the_mean_size": 7}}, "explaining_quantities": {"about": "These are for the first supercell, and the charges that came out stable, except those whose energy is only an estimate. Each functional relaxes from the last one's structure, and stops once it's predicted to gain under 8 meV more (16 in r²SCAN, after its first step), so distances may be a few hundredths of an Å off its own minimum, or still the last one's. One k-point can split bonds that should be equal, by as much as 6% for a soft centre in a narrow gap, and so a splitting of that size doesn't show a real distortion. A guest's move off its site may be false too. Orbitals are Kohn–Sham ones at the supercell's one k-point, which misses the band edges, and count from that functional's own valence-band top with no correction for the cell's charge, so they aren't transition levels. The nearest atoms needn't all be bonded.", "host_band_edges_on_r²SCAN's_structure_with_the_mean_potentials_aligned": {"r²SCAN": {"valence_band_top_eV": 0.0, "conduction_band_bottom_eV": 3.0}, "HSE06": {"valence_band_top_eV": -0.86, "conduction_band_bottom_eV": 3.34}}, "host_static_permittivity_in_r²SCAN_principal_values": [10.1, 10.5, 12.4], "r²SCAN": {"moments_and_shares": "within VASP's atomic spheres", "nearest_atoms_of_the_replaced_atom_Å": {"O": [1.94, 1.95, 1.95, 2.01, 2.07, 2.07]}, "by_charge": {"+1": {"nearest_atoms_Å": {"O": [2.01, 2.01, 2.02, 2.11, 2.15, 2.15]}, "guest_off_its_site_Å": 0.07, "largest_move_of_a_host_atom_Å": 0.11, "the_cell's_moment_μB": 0, "highest_filled_orbital": {"eV": -0.08, "percent_on_the_guest": 0}, "lowest_empty_orbital": {"eV": 3.87, "percent_on_the_guest": 1}}}}, "HSE06": {"moments_and_shares": "Hirshfeld's and Voronoi's, in our DFT code", "nearest_atoms_of_the_replaced_atom_Å": {"O": [1.94, 1.94, 1.94, 2.01, 2.08, 2.08]}, "by_charge": {"+1": {"nearest_atoms_Å": {"O": [2.01, 2.02, 2.02, 2.11, 2.16, 2.16]}, "guest_off_its_site_Å": 0.07, "largest_move_of_a_host_atom_Å": 0.11, "the_cell's_moment_μB": 0, "highest_filled_orbital": {"eV": -0.1, "percent_on_the_guest": 0}, "lowest_empty_orbital": {"eV": 5.09, "percent_on_the_guest": 1}}}}, "DD-RSH-CAM": {"moments_and_shares": "Hirshfeld's and Voronoi's, in our DFT code", "nearest_atoms_of_the_replaced_atom_Å": {"O": [1.94, 1.94, 1.94, 2.01, 2.08, 2.08]}, "by_charge": {"+1": {"nearest_atoms_Å": {"O": [2.02, 2.02, 2.02, 2.1, 2.15, 2.16]}, "guest_off_its_site_Å": 0.06, "largest_move_of_a_host_atom_Å": 0.11, "the_cell's_moment_μB": 0, "highest_filled_orbital": {"eV": -0.1, "percent_on_the_guest": 0}, "lowest_empty_orbital": {"eV": 6.64, "percent_on_the_guest": 1}}}}}, "structure": {"host": {"relaxed_in": "r²SCAN", "relaxed_by": "our DFT code", "cell": {"a": 12.256, "b": 3.04, "c": 5.809, "beta": 103.81}, "sites": [["Ga", "4i", 0.0905, 0, 0.2948], ["Ga", "4i", 0.3413, 0, 0.1856], ["O", "4i", 0.1642, 0, 0.6091], ["O", "4i", 0.1733, 0, 0.0635], ["O", "4i", 0.4963, 0, 0.7562]], "starting_structure": "a measured one from the Crystallography Open Database"}, "defect_in_r²SCAN": {"supercell_vectors_Å": [[7.517, 1.52, -5.638], [-6.128, 7.599, -0.002], [4.74, 7.599, 5.643]], "the_16_nearest_atoms_from_the_guest_by_charge_Å": {"+1": [["O", -0.36, -1.6, 1.16], ["O", -0.37, 1.61, 1.15], ["O", 2.0, 0.0, 0.28], ["O", -1.97, 0.0, -0.76], ["O", 0.16, -1.54, -1.49], ["O", 0.15, 1.54, -1.49], ["Ga", 0.0, -3.11, -0.08], ["Ga", -0.01, 3.11, -0.08], ["Ga", -1.76, -1.54, -2.19], ["Ga", -1.76, 1.54, -2.19], ["O", 1.1, 0.0, 3.08], ["Ga", 0.13, -1.56, 2.95], ["Ga", 0.12, 1.56, 2.94], ["Ga", -3.32, 0.0, 0.54], ["Ga", 2.97, 1.56, 0.56], ["Ga", 2.98, -1.56, 0.57]]}}}, "notes": {"on all the methods": ["Charges from +1 to −1 were calculated, in a supercell of 80 atoms whose images lie 9.5 Å apart. There, at one mean-value k-point, away from Γ, VASP relaxed 34 defect structures with PBEsol, and then, with r²SCAN, the best at each charge that the defect held. A relaxation stops, often at its first step in the second functional, once it is predicted to gain under 4 meV more in the first or 8 meV in the second (16 after its first step), and that gain is counted. One that runs out of steps may have up to 50 meV left. The size correction (after Kumagai and Oba) uses a static permittivity of 10.1 to 12.5 by axis. Of the structures in PBEsol, 4 began from random distortions on the reported site, at a charge of +1. Where PBEsol left other forms near the best there, the lowest few were relaxed in r²SCAN too. That stage found no clearly lower state that is counted. Each of two sites of Ga had its own search through the charges. The numbers here are for the site Ga2, on which the defect costs least in r²SCAN, to within 0.05 eV, at a charge of +1.", "The levels on the other site are only for information, and are from r²SCAN's energies in the first supercell, counted from HSE06's valence-band top. On Ga1 it costs 0.94 eV more in mid-gap, and has (+1/0) shallow, about 0.03 eV from the conduction-band bottom by a hydrogen-like model.", "Only the nearest neighbours are listed, so longer bonds may be left out.", "An element's sites are numbered in the order in which the structure lists them.", "Every value leaves out spin–orbit coupling, which in r²SCAN hardly changes the host's gap. It is strong in the 5d shell of Hf, so any level or spin that involves that shell is less sure.", "The host was relaxed with its symmetry kept. On a coarser k-mesh that both codes took, VASP's gap with the supercell's PAW files differs from our DFT code's in HSE06 by −0.022 eV (−0.5%), and in DD-RSH-CAM by −0.020 eV (−0.4%).", "DD-RSH-CAM's share of exact exchange comes from the electronic permittivity in r²SCAN, and wasn't made self-consistent. Fitted to the screening in the random-phase approximation on r²SCAN's bands, its inverse range is 1.48 Å⁻¹.", "The search can still miss a lower structure. In 91 settled defects of a random sample, twelve further random starting structures at each charge that they held lowered the least energy at some Fermi level by over 0.1 eV in 11, in r²SCAN's first supercell. The median of those falls was 0.4 eV (17% of the gap), and the largest 1.9 eV. Counting unstable charges too, 27 of 424 states fell by over 0.1 eV. This record's values include no such further random structures.", "To scale any error here, 0.1 eV is 2.4% of this crystal's gap in HSE06. The tests and other runs of ours that the methods' notes cite mostly used earlier builds of the programs."], "on r²SCAN": ["Aligned by the mean electrostatic potential, HSE06's valence-band top lies 0.86 eV below r²SCAN's, and its conduction-band bottom 0.34 eV above r²SCAN's, whose gap is 3.00 eV with the supercell's settings. Unless it is said below, a deep level stays put while those edges move, so its depth changes by that edge's shift.", "With r²SCAN, VASP also relaxed the states that are stable or nearly so in a larger supercell, of 160 atoms whose images lie 12.2 Å apart, and corrected them likewise. That changed their energies by −0.01 eV at +1. The results include those changes, while the structures are the first cell's. Any other charge takes the change of the nearest one that was repeated. Counting from the valence-band top, the first cell alone gave (+1/0) shallow, about 0.03 eV from the conduction-band bottom by a hydrogen-like model.", "The level (+1/0) is shallow: no deeper state of its electron was found by a search that began in PBEsol, and a hydrogen-like model with a calculated band mass of 0.26 free-electron masses binds it by roughly 0.03 eV.", "At a charge of +1, it has 6 O at 2.01 to 2.15 Å, where Ga had 6 O at 1.94 to 2.08 Å.", "Where Hf has a partly filled d or f shell, its levels are less sure, since r²SCAN misplaces such a shell. At a charge of −1 the extra electrons spread widely from each of the search's usual starting structures that settled in PBEsol, whose conduction band lies too low. So four distorted starting structures were relaxed again at a k-point where that band lies 1.19 eV higher. The lowest structure that kept those electrons localised was relaxed in r²SCAN at the usual k-point, but gave no such state there. A DX centre isn't ruled out.", "O₂ is taken as no richer than at 1000 K and 1 bar, and all else is at 0 K. With the Fermi level less than 2.70 eV above the valence-band top its energy is below zero, so it would form until it had pushed the Fermi level back.", "HSE06 often makes so wide a gap too narrow, by a few tenths of an eV or, in the widest, by over 2 eV, so levels may lie further from one edge or both than is given, and one just inside the true gap may be missed. The edges' error also passes into the formation energies of charged states, and of those with a shallow or localised carrier.", "The chemical potentials rest on energies at 0 K in r²SCAN, by our DFT code, of the elements, the host and any competing phases, each relaxed within its symmetry and searched for lower magnetic states in small cells. Those phases were picked from lists of known and predicted crystals by earlier calculations and learned potentials' estimates, so one may have been missed. Unmeasured cells that seem to be only the host with a little of the guest weren't counted.", "The potentials depend on a compound of which our lists have no measured structure. If it isn't really so stable, the defect would usually cost less."], "on HSE06": ["Our DFT code then relaxed the perfect cell and two of the defect's structures in HSE06, on the same lattice. The perfect cell's atoms moved by up to 0.02 Å, which gained 0.03 eV, and the defect's structures were given the same moves beforehand. The valence-band top and the gap of 4.21 eV are HSE06's by our DFT code for the crystal's own cell, whose atoms were relaxed likewise, but on a k-mesh and with its symmetry kept. That widened the gap by 0.01 eV.", "At each structure's end our DFT code searched for a lower electronic state, with the net spin free. The atoms were held in that search, so it can miss a state that is lower only once they have moved. For the states that count it found none more than 0.03 eV lower.", "With r²SCAN, VASP also relaxed the states that are stable or nearly so in a larger supercell, of 160 atoms whose images lie 12.2 Å apart, and corrected them likewise. That changed their energies by −0.01 eV at +1. HSE06 wasn't run in that cell, and its energies at those charges are given the same changes. Any other charge takes the change of the nearest one that was repeated.", "As the Fermi level rises through the gap, the defect's charge goes from +1 to 0. (+1/0) is shallow: no deeper state of its electron was found, and a hydrogen-like model with a calculated band mass of 0.26 free-electron masses binds it by roughly 0.03 eV. No negative state was found to be stable in the gap.", "Counting from the valence-band top, the study from r²SCAN's energies, in HSE06's gap of 4.20 eV on r²SCAN's structure, has (+1/0) shallow, about 0.03 eV from the conduction-band bottom by a hydrogen-like model.", "At a charge of +1, it has 6 O at 2.01 to 2.16 Å, where Ga had 6 O at 1.94 to 2.08 Å.", "In HSE06 some of the charge is in a band at a charge of 0, so that state is left out.", "The defect's own relaxation in HSE06 gained 0.01 eV at +1.", "Where Hf has a partly filled d or f shell, its levels are less sure, since its starting structures and spins come from semilocal functionals, and a hybrid too can misplace such a shell. At a charge of −1 the extra electrons spread widely from each of the search's usual starting structures that settled in PBEsol, whose conduction band lies too low. So four distorted starting structures were relaxed again at a k-point where that band lies 1.19 eV higher. The lowest structure that kept those electrons localised was relaxed in r²SCAN at the usual k-point, but gave no such state there. A DX centre isn't ruled out.", "These further numbers aren't settled. A state at a charge of 0 isn't counted, since some of the charge is in a band. If it is counted, then by HSE06's own states, at +1 and 0, (+1/0) lies 0.60 eV inside the conduction band. The energy of so spread an electron depends on the cell. At its one k-point, the perfect crystal's lowest empty level lies 0.87 eV above the conduction-band bottom, and the electron gains up to 0.16 eV by exchange with itself.", "A shallow level's depth isn't the hybrid's own, since the model takes the mass and permittivity that the study in r²SCAN used. HSE06 often makes so wide a gap too narrow, by a few tenths of an eV or, in the widest, by over 2 eV, so levels may lie further from one edge or both than is given, and one just inside the true gap may be missed."], "on DD-RSH-CAM": ["Our DFT code then relaxed the perfect cell and two of the defect's structures in DD-RSH-CAM, on the same lattice. The perfect cell's atoms moved by up to 0.06 Å, which gained 0.18 eV, and the defect's structures were given the same moves beforehand. The valence-band top and the gap of 5.72 eV are DD-RSH-CAM's by our DFT code for the crystal's own cell, whose atoms were relaxed likewise, but on a k-mesh and with its symmetry kept. That widened the gap by 0.04 eV. DD-RSH-CAM's share of exact exchange falls from 100% at short range to 26% at long range, which is the inverse of the crystal's electronic permittivity, and is half way between at 0.3 Å.", "At each structure's end our DFT code searched for a lower electronic state, with the net spin free. The atoms were held in that search, so it can miss a state that is lower only once they have moved. For the states that count it found none more than 0.03 eV lower.", "With r²SCAN, VASP also relaxed the states that are stable or nearly so in a larger supercell, of 160 atoms whose images lie 12.2 Å apart, and corrected them likewise. That changed their energies by −0.01 eV at +1. DD-RSH-CAM wasn't run in that cell, and its energies at those charges are given the same changes. Any other charge takes the change of the nearest one that was repeated.", "As the Fermi level rises through the gap, the defect's charge goes from +1 to 0. (+1/0) is shallow: no deeper state of its electron was found, and a hydrogen-like model with a calculated band mass of 0.26 free-electron masses binds it by roughly 0.03 eV. No negative state was found to be stable in the gap.", "Counting from the valence-band top, the study from r²SCAN's energies, in HSE06's gap of 4.2 eV, has (+1/0) shallow, about 0.03 eV from the conduction-band bottom by a hydrogen-like model.", "At a charge of +1, it has 6 O at 2.02 to 2.16 Å, where Ga had 6 O at 1.93 to 2.08 Å.", "In DD-RSH-CAM some of the charge is in a band at a charge of 0, so that state is left out.", "The defect's own relaxation in DD-RSH-CAM gained 0.02 eV at +1.", "Where Hf has a partly filled d or f shell, its levels are less sure, since its starting structures and spins come from semilocal functionals, and a hybrid too can misplace such a shell. At a charge of −1 the extra electrons spread widely from each of the search's usual starting structures that settled in PBEsol, whose conduction band lies too low. So four distorted starting structures were relaxed again at a k-point where that band lies 1.19 eV higher. The lowest structure that kept those electrons localised was relaxed in r²SCAN at the usual k-point, but gave no such state there. A DX centre isn't ruled out.", "These further numbers aren't settled. A state at a charge of 0 isn't counted, since some of the charge is in a band. If it is counted, then by DD-RSH-CAM's own states, at +1 and 0, (+1/0) lies 0.27 eV inside the conduction band. The energy of so spread an electron depends on the cell. At its one k-point, the perfect crystal's lowest empty level lies 0.91 eV above the conduction-band bottom, and the electron gains up to 0.50 eV by exchange with itself.", "A shallow level's depth isn't the hybrid's own, since the model takes the mass and permittivity that the study in r²SCAN used. In our tests on oxides of Zn, Cd or main-group metals, DD-RSH-CAM's gap was usually wider than the measured one, in nine of them by 0.7 eV on average. So this gap may be too wide, and levels may lie nearer one edge or both than is given."]}, "run_times": ["HSE06 single point, with a search for lower states, in our DFT code (80 atoms): 228 s on 8 vCPUs (AMD EPYC).", "HSE06 relaxation, with a search for lower states, in our DFT code (80 atoms): 163 s on 8 vCPUs (AMD EPYC).", "HSE06 band edges of the host in our DFT code (10 atoms): 18 s on 16 vCPUs (AMD EPYC).", "HSE06 relaxation of the host's own cell in our DFT code (10 atoms): 97 s on 8 vCPUs (Intel Xeon).", "HSE06 band edges of the host in our DFT code (10 atoms): 29 s on 8 vCPUs (AMD EPYC).", "HSE06 relaxation, with a search for lower states, in our DFT code, 2 runs (80 atoms): 16 to 19 s each on one H200.", "DD-RSH-CAM single point, with a search for lower states, in our DFT code (80 atoms): 378 s on 8 vCPUs (AMD EPYC).", "DD-RSH-CAM relaxation, with a search for lower states, in our DFT code (80 atoms): 300 s on 8 vCPUs (AMD EPYC).", "DD-RSH-CAM band edges of the host in our DFT code (10 atoms): 24 s on 16 vCPUs (AMD EPYC).", "DD-RSH-CAM relaxation of the host's own cell in our DFT code (10 atoms): 240 s on 8 vCPUs (Intel Xeon).", "DD-RSH-CAM band edges of the host in our DFT code (10 atoms): 210 s on 8 vCPUs (Intel Xeon).", "DD-RSH-CAM relaxation, with a search for lower states, in our DFT code (80 atoms): 32 s on one H100.", "DD-RSH-CAM relaxation, with a search for lower states, in our DFT code (80 atoms): 31 s on one H200.", "HSE06 single point of a reference in our DFT code, 2 runs (2 to 4 atoms): 37 to 61 s each on 8 vCPUs (AMD EPYC).", "r²SCAN single point, with a search for lower states, in our DFT code, 2 runs (80 atoms): 54 to 55 s each on 8 vCPUs (AMD EPYC).", "r²SCAN single point of a reference in our DFT code, 2 runs (2 to 4 atoms): 4 to 7 s each on 8 vCPUs (AMD EPYC)."]}